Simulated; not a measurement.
{"formula": "BaPuTi2O6", "space_group": "Pmmm", "property": "magnetic ground state among collinear orders", "method": {"name": "r²SCAN+U (U = 1.4 eV on Ti)", "program": "dft", "known_error": "On oxides and halides with a U in our tests, it told rightly whether a magnet has a net moment or is an antiferromagnet in 158 of 184, missed measured ordered moments by 0.3 μB on average, and gave an order to 10 of 11 that really have none."}, "notes": ["The moments are spins alone, and a site's is that within a sphere whose radius is about 0.4 of its atom's shortest bond.", "A label such as Pu2 counts that element's sites, in the structure's order.", "The values with spin–orbit coupling rest on a further run, with no atom moved and the spins started along c. All the others leave it out. A small change in an actinide's spin doesn't show that the coupling matters little.", "The polarisation is averaged over about 0.1 eV.", "A partly filled 5f shell has several states in r²SCAN, and a calculation can end in one that is up to 0.1 eV per atom above the lowest, with another gap and another ranking of the magnetic orders. An order of the 5f electrons can distort a crystal far more here than it really does: in our tests it strained a cubic one by 3.5%.", "The moments on plutonium are the spins alone, without the orbital moment, which opposes the spin and is usually as large or larger. The real moments on plutonium, and their order, may be quite different, or they may vanish. With five 5f electrons plutonium's real moment is about 1 μB at most, and with six it is zero, so a larger spin here doesn't mean a larger real moment."], "caution": "Some of these results are doubtful; see the notes after them.", "structure": {"cell": {"a": 3.967, "b": 7.894, "c": 7.905}, "sites": [["Ba", "1a", 0, 0, 0], ["Ba", "1c", 0, 0, 0.5], ["Pu", "1e", 0, 0.5, 0], ["Pu", "1g", 0, 0.5, 0.5], ["Ti", "4v", 0.5, 0.2543, 0.2468], ["O", "2o", 0.5, 0.2387, 0], ["O", "2p", 0.5, 0.2992, 0.5], ["O", "2s", 0.5, 0, 0.2672], ["O", "2t", 0.5, 0.5, 0.2067], ["O", "4u", 0, 0.2697, 0.2527]], "relaxed_in": "r²SCAN+U (U = 1.4 eV on Ti)", "starting_structure": "a calculated one from the Open Quantum Materials Database"}, "values": {"magnetic_order": "ferromagnetic", "kind_of_order_is_decided_in_this_method": false, "net_moment_μB_per_formula_unit": 6.0, "magnetisation_T": 0.56, "site_moments_μB": {"Pu2": 4.7, "Pu1": 4.72, "Ti": 0.33, "O3": -0.03, "O4": -0.04, "O5": -0.03, "O2": -0.04, "O1": -0.04}, "spin_polarisation_at_fermi_level_percent": 100, "whole_band_gap_of_the_insulating_spin_eV": 3.61, "with_spin_orbit": {"sizes_of_spin_moments_μB": {"Pu": 4.51, "Ti": 0.35}, "net_spin_moment_μB_per_formula_unit": 5.85}, "without_it_on_the_same_k_points": {"sizes_of_spin_moments_μB": {"Pu": 4.71, "Ti": 0.33}, "net_spin_moment_μB_per_formula_unit": 6.0}, "list_of_orders_from_another_structure_or_filling": [{"order": "spins opposed in half of the Pu–Pu pairs at 3.96 Å, all at 5.61 Å and none at 7.87 Å", "energy_meV_per_magnetic_atom": -14.1}, {"order": "spins opposed in half of the Pu–Pu pairs at 3.96 Å, all at 5.61 Å and all at 7.87 Å", "energy_meV_per_magnetic_atom": -10.7}, {"order": "parallel spins", "energy_meV_per_magnetic_atom": 0}, {"order": "spins opposed in all of the Pu–Pu pairs at 3.96 Å, none at 5.61 Å and all at 7.87 Å", "energy_meV_per_magnetic_atom": 8.4}]}, "ground_state": {"method": "r²SCAN+U", "program": "dft", "energy_above_hull_meV_per_atom": 13}, "notes_on_the_results": {"notes": ["By their coarse meshes of k-points, the list's energies can be several meV off.", "The runs in the list of orders had another structure, spin state or filling of the orbitals than the ground state, so their energies don't measure the coupling of its spins.", "The crystal's relaxation began in space group P4/mmm with 10 atoms in the primitive cell, and didn't keep that symmetry.", "The magnetic order is undecided, since an order that lay near or below parallel spins in rougher runs has no final run on this structure. The values are for the lowest that has one. The pairs that O bridges at over 140° are Ti–O–Ti at 3.88 to 4.01 Å (160 to 173°); and Pu–O–Pu at 5.60 Å (170°).", "This is the lowest state found from 17 collinear starts. The list's distances and energies, per Pu, are from rougher runs with fewer k-points, on the structure to which parallel spins first relaxed. With the two compared states relaxed and with the full k-points, the best other state lies 14.0 meV per Pu higher. The list leaves out further states, from −6.0 up.", "Parallel spins gain 97 meV per Pu on leaving the crystal's symmetry, under which the electrons share a degenerate level's orbitals equally. That comes from filling some of those orbitals rather than others, together with the distortion, and mostly from the filling if the atoms hardly move.", "Spin–orbit coupling, which the search of orders leaves out, splits an f shell's levels by itself, so the real crystal may gain nothing by distorting.", "Another order, which lay 14.1 meV per Pu below parallel spins in the rougher runs, has no final run on this state's structure. So their lead may be smaller.", "The electrons with a U may settle in several states, and this is the lowest that a search found in this cell.", "It is a half-metal, with its gap in the minority spin. r²SCAN puts the filled 5f levels of plutonium too high and the empty ones too low, which can close a gap, and then makes its magnetic order and spin polarisation unreliable.", "The crystal comes out as a metal with its U, which suits insulators: a U favours moments, and an order of charges or orbitals that would open a gap can be missed."]}}